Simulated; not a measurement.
{"formula": "Pb2WO5", "space_group": "C2/m", "property": "refractive index and optical absorption", "method": {"name": "r²SCAN by independent particles, moved to HSE06's gap, without excitons, local fields, phonons or spin–orbit coupling", "program": "dft", "known_error": "In our tests on 54 crystals with direct gaps over 1.2 eV, it missed the refractive index measured below the gap by 3% on average, while Abbe numbers were about a quarter too high, and absorption near the edge was often only half the measured."}, "notes": ["If p, d or f levels of Pb and W form a band edge, spin–orbit coupling mixes them, which can brighten a weak or forbidden transition, though not one that parity forbids, and can shrink the spread between polarisations.", "The onsets share the error of HSE06's gap. In our tests on 25 oxides of early transition metals to which it gave 2 to 4 eV, HSE06 missed the measured gap, mostly an edge of absorption, by 0.4 eV on average, and was usually too wide.", "Coordinates of k are in the reciprocal axes of the conventional cell.", "The remaining notes are on the crystal's structure and ground state.", "In a wide-gap oxide of Ti, V, Nb, Ta, Mo or W, the gap in r²SCAN is typically 0 to 15% below the measured edge of absorption, by our tests.", "With spin–orbit coupling a gap in r²SCAN is usually too narrow, so it needn't be nearer the real one than the gap without."], "caution": "Some of these results are doubtful; see the notes after them.", "values": {"refractive_index_at_long_wavelengths": 2.09, "electronic_permittivity": 4.35, "refractive_index_at_589_nm": 2.15, "refractive_index_at_589_nm_by_polarisation": {"at 35° from a": 2.1, "along b": 2.14, "at 11° from c": 2.19}, "birefringence_at_long_wavelengths": 0.081, "birefringence_at_589_nm": 0.091, "abbe_number": 26, "onset_of_direct_absorption_at_1_per_μm_eV": 4.32, "onset_above_band_gap_eV": 0.33, "onset_of_direct_absorption_at_10_per_μm_eV": 4.92, "direct_absorption_at_589_nm_per_μm": 0, "efficiency_of_an_ideal_solar_cell_0.5_μm_thick_by_direct_absorption_percent": 0.0}, "structure": {"cell": {"a": 14.28, "b": 5.835, "c": 7.381, "beta": 113.32}, "sites": [["Pb", "4i", 0.0111, 0, 0.253], ["Pb", "4i", 0.3649, 0, 0.8864], ["W", "4i", 0.3315, 0, 0.3396], ["O", "4g", 0, 0.2471, 0], ["O", "4i", 0.2008, 0, 0.304], ["O", "4i", 0.411, 0, 0.599], ["O", "8j", 0.1446, 0.2568, 0.7801]], "relaxed_in": "r²SCAN", "starting_structure": "a calculated one from the Materials Project"}, "measured": ["The measured optical gap is 3.9 eV, at an unstated temperature, by ultraviolet and visible reflectance, on a powder, taken here to be of the form with space group C2/m (Jantz et al., Zeitschrift für anorganische und allgemeine Chemie, 2017).", "A measured optical gap includes the effect of vibrations, which usually narrow it, by as much as 1 eV in the widest gaps. The exciton's binding lowers it too, and only some calculations include that. It can lie above a calculated one where the gap is indirect or forbidden, or where it is read from a Tauc plot, which depends on the kind of transition that is assumed."], "ground_state": {"method": "r²SCAN", "program": "dft", "energy_above_hull_meV_per_atom": 5, "magnetic_order": "none"}, "notes_on_the_results": {"notes": ["Every transition is moved up by 0.70 eV, which makes the least direct gap 4.29 eV, as in HSE06. The band gap in HSE06 is 3.99 eV, and without phonons nothing is absorbed between the two.", "The transition across r²SCAN's least direct gap, at the zone-boundary point k = (1, 0, −0.5), is weak: its Kane energy 2|p|²/m is 0.94 eV, as a mean over polarisations. The first transition at that point whose mean Kane energy is 1 eV or more lies 1.45 eV higher.", "Some polarisation reaches 1 per μm at 4.29 eV, and at 4.86 eV all of them do, a spread of 0.57 eV. The first polarisation lies at 50° from c and the last along b, 90° apart.", "Up to 11 eV, the mean ε₂, smoothed, has peaks of 6.4 at 6.9 eV and 6.8 at 8.5 eV.", "Spin–orbit coupling, which is left out, narrows the least direct gap by 0.11 eV, and may move the onsets by as much."]}, "run_times": {"this_property": ["HSE06 single point with band energies (16 atoms, 30 k-points, bands at 6 k-points): 17 s on 16 vCPUs (AMD EPYC).", "r²SCAN single point with independent-particle optics, 2 runs (16 atoms, 60 k-points): 30 s (1 k-point for the optics, 41 empty bands) and 7.0 min (67 empty bands) on 4 vCPUs (AMD EPYC).", "Together these used 35 vCPU-minutes."]}}